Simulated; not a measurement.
{"formula": "Tl4Pu3ZrS8", "space_group": "R-3m", "property": "orbital make-up of the electronic states", "method": {"name": "r²SCAN+rVV10, with Löwdin's projections of the states", "program": "our DFT code", "known_error": "In our tests on 61 crystals, our DFT code and VASP agreed within 0.05 eV on a centre and 1 point on a share nine times in ten, but another choice of orbitals often changes a share by 10 to 60% of itself, and typically moves a centre by 0.1 eV, or by 0.3 for an early metal's d and 0.7 for a metal's p."}, "notes": ["Our DFT code projects the states on free atoms' orbitals, made orthogonal by Löwdin's method, and our own script averages over energy, so counts and shares are approximate.", "A shell's centre is the mean energy of the middle 80% of its filled states, over all its element's atoms, and its marks are the means around their 10% and 90% points. Its count includes its share of the bonds, so a formally empty shell has one too.", "In reality the 5f states of Pu are much changed by spin–orbit coupling and by correlation, which are left out, so their figures are only a rough guide.", "Densities of states are of both spins, and are converged to about 5%, except beside narrow peaks and in dips. Those at the Fermi level are averaged over about 0.1 eV, so beside a steep edge they take in its tail.", "The rest of the states lies in shells that aren't named, such as most elements' outer s, or in no orbital, as between the atoms. Most metals' empty p shells aren't projected on, so their neighbours' counts and shares take in part of that weight.", "The d shell of Pu is wide enough to take in part of the neighbours' states, so its weight in the filled states and at the Fermi level can be too high.", "These states are calculated without spin–orbit coupling, which would split Tl 6p.", "The remaining notes are on the crystal's structure and ground state.", "A partly filled 5f shell has several states in r²SCAN, and a calculation can end in one that is up to 0.1 eV per atom above the lowest, with another gap and another ranking of the magnetic orders. In our tests, r²SCAN's volumes for metals with moments on plutonium ran from 6% too small to 10% too large.", "The ground state's moments on plutonium are the spins alone, without the orbital moments that spin–orbit coupling brings. The real moments on plutonium, and their order, may be quite different, and in many such metals they vanish.", "DFT can miss strong correlation in the 5f bands of plutonium, so the real states at the Fermi level may be quite different.", "r²SCAN+rVV10 can give a metal moments that are too large, or that the real one lacks, and can choose the wrong order."], "caution": "The crystal's structure or ground state is in some doubt; see the notes after the results.", "values": {"filled_shells": {"Tl 6s": {"electrons_per_atom": 1.9, "centre_eV": -5.85, "lower_mark_eV": -7.6, "upper_mark_eV": -2.6}, "Tl 6p": {"electrons_per_atom": 0.9, "centre_eV": null, "lower_mark_eV": null, "upper_mark_eV": -2.9}, "Pu 6d": {"electrons_per_atom": 2.0, "centre_eV": null, "lower_mark_eV": null, "upper_mark_eV": -2.7}, "Pu 5f": {"electrons_per_atom": 5.4, "centre_eV": -1.0, "lower_mark_eV": -2.4, "upper_mark_eV": -0.5}, "Zr 4d": {"electrons_per_atom": 2.6, "centre_eV": null, "lower_mark_eV": null, "upper_mark_eV": -1.8}, "S 3p": {"electrons_per_atom": 4.5, "centre_eV": -3.95, "lower_mark_eV": -5.6, "upper_mark_eV": -2.7}}, "states_at_the_fermi_level_per_eV_per_atom": 0.47, "mean_states_per_eV_per_atom_in_ranges_from_the_fermi_level": {"−1.5 to 0 eV": 0.64, "−0.3 to 0 eV": 0.2, "0 to 0.3 eV": 0.57, "0 to 1.5 eV": 0.74}, "shares_at_the_fermi_level_percent": {"Pu 5f": 72, "Pu 6d": 10, "Zr 4d": 7, "S 3p": 4, "Tl 6p": 3, "the rest": 3}, "states_at_the_fermi_level_per_eV_per_atom_of_its_element": {"Tl 6s": 0.004, "Tl 6p": 0.059, "Pu 6d": 0.25, "Pu 5f": 1.81, "Zr 4d": 0.56, "S 3p": 0.042}}, "structure": {"cell": {"a": 8.04, "c": 22.186}, "sites": [["Tl", "3a", 0, 0, 0], ["Tl", "9e", 0.5, 0, 0], ["Pu", "9d", 0.5, 0, 0.5], ["Zr", "3b", 0, 0, 0.5], ["S", "6c", 0, 0, 0.2356], ["S", "18h", 0.1557, 0.8443, 0.5658]], "relaxed_in": "r²SCAN+rVV10", "starting_structure": "a calculated one from the Alexandria database"}, "ground_state": {"method": "r²SCAN+rVV10", "program": "our DFT code", "energy_above_hull_meV_per_atom": 36, "magnetic_order": "antiferromagnetic", "kind_of_order_is_decided_in_this_method": false}, "notes_on_the_results": {"notes": ["Part of Tl 6p lies far down, among the s bands, which pull its lower mark down to −13.7 eV, and can pull its centre too, which comes out at −5.89 eV, so neither is given as a value.", "Part of Pu 6d lies far down, among the s bands, which pull its lower mark down to −13.8 eV, and can pull its centre too, which comes out at −6.08 eV, so neither is given as a value.", "Part of Zr 4d lies far down, among the s bands, which pull its lower mark down to −10.6 eV, and can pull its centre too, which comes out at −4.54 eV, so neither is given as a value.", "Energies are from the Fermi level, and states are counted down to −12 eV, or −17 for Tl 6s, Tl 6p, Pu 6d, Zr 4d and S 3p. A shell may have gaps between its marks, so its centre is a mean and needn't be a level. Weight in a distant band can pull a mark far out, and the centre too.", "Within 1.5 eV of the Fermi level the density of states, per eV and atom and averaged over about 0.1 eV, is highest (1.50) at −0.60 eV. It stays above half of that from −0.72 to −0.48 eV. Unaveraged, it is under 0.002, as in a gap or a very light band, from about −0.42 to −0.18 eV.", "The remaining notes are on the crystal's structure and ground state.", "The magnetic order is undecided, since the lowest states are too close to rank with confidence."]}, "run_times": {"this_property": ["Our DFT code, r²SCAN+rVV10 single point with density of states (32 atoms, 5×5×5 k-mesh, 10×10×10 k-mesh for the density of states, spin-polarised): 8.7 min on 16 vCPUs (Intel Xeon)."]}}